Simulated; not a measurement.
{"formula": "Y4BiAs3", "space_group": "P6_3/mmc", "property": "plasma frequency and Fermi velocity", "method": {"name": "r²SCAN+rVV10", "program": "The DFT code and BoltzTraP2 26.3.1", "known_error": "In our tests on 28 metals, its plasma frequencies missed the measured ones by 13% in the median and were mostly too high, most of all in the magnets Fe and FeSn, at 1.7 and 2.6 times the measured."}, "notes": ["BoltzTraP2 interpolated the bands from 736 irreducible k-points. The sums over the Fermi surface are at 300 K, without spin–orbit coupling. The plasma frequency is Drude's, unscreened. All electrons are taken to have one mean free path λ, which isn't calculated. Correlations that make electrons heavier are left out."], "structure": {"cell": {"a": 4.157, "c": 27.838}, "sites": [["Y", "4e", 0, 0, 0.1767], ["Y", "4f", "1/3", "2/3", 0.059], ["Bi", "2c", "1/3", "2/3", 0.25], ["As", "2a", 0, 0, 0], ["As", "4f", "1/3", "2/3", 0.6197]], "relaxed_in": "r²SCAN+rVV10", "starting_structure": "a calculated one from the Alexandria database"}, "values": {"plasma_frequency_eV": 2.42, "rms_fermi_velocity_1e5_m_per_s": 5.38, "resistivity_times_mean_free_path_1e-16_ohm_m2": 46.7, "lowest_plasma_frequency_eV": 0.43, "highest_plasma_frequency_eV": 2.95, "resistivity_times_mean_free_path_along_best_axis_1e-16_ohm_m2": 31.6, "resistivity_times_mean_free_path_along_worst_axis_1e-16_ohm_m2": null}, "ground_state": {"method": "r²SCAN+rVV10", "program": "dft", "energy_above_hull_meV_per_atom": 23, "magnetic_order": "none"}, "notes_on_the_results": {"notes": ["The plasma frequency is 2.95 eV in the ab plane and 0.43 along c, with a root mean square of 2.42. On their own k-mesh, these sums have 0.20 states per eV and atom at the Fermi level.", "The resistivity times λ is 31.6 × 10⁻¹⁶ Ω m² in the ab plane and 1200 along c, with a harmonic mean of 46.7. A product of over 999 isn't given as a value, since it is only rough, and the k-mesh's noise can make it far too low."]}, "run_times": {"this_property": ["r²SCAN+rVV10 single point with band energies, 9 runs (16 atoms, 200 k-points): from 13 s (bands at 32 k-points) to 56 s (bands at 736 k-points) on 16 vCPUs (AMD EPYC), summing to 5.1 min.", "BoltzTraP2, band interpolation and Boltzmann transport, 5 runs (16 atoms): from 3 s (8 bands, 32 irreducible k-points) to 8 s (7 bands, 736 irreducible k-points) on 4 vCPUs (AMD EPYC), summing to 22 s.", "Together these used 83 vCPU-minutes."]}}